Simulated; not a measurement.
{"formula": "Ce3S4", "space_group": "I-43d", "property": "a calculation that gave no result", "of": {"calculation": "a slab", "settings": {"faces": 3, "most_electrons": 2100, "hybrid_electrons": 1200, "states": true, "thickness": 12, "hybrid": false}, "face": "(1 1 0)", "cut": "2 of 3"}, "method": {"name": "a slab, for the crystal as relaxed in r²SCAN", "program": "dft"}, "notes": ["The remaining notes are on the crystal's structure and ground state.", "r²SCAN leaves the 4f electron of trivalent Ce at the Fermi level, which can make an insulator a metal. A partly filled 4f shell has several states in r²SCAN, and a calculation can end in one that is up to 0.1 eV per atom above the lowest.", "r²SCAN can give a metal moments that are too large, or that the real one lacks, and can choose the wrong order."], "caution": "Some of these results are doubtful; see the notes after them.", "structure": {"cell": {"a": 8.681}, "sites": [["Ce", "12a", 0.375, 0, 0.25], ["S", "16c", 0.074, 0.074, 0.074]], "relaxed_in": "r²SCAN", "starting_structure": "a calculated one from the Materials Project"}, "ground_state": {"method": "r²SCAN", "program": "dft", "energy_above_hull_meV_per_atom": 1, "magnetic_order": "ferromagnetic", "kind_of_order_is_decided_in_this_method": false}, "notes_on_the_results": {"notes": ["Those differ slightly, which adds to the error of any difference between the runs, and can by itself fail a check.", "The slab of (1 1 0) gave no values. A run needed more time or memory than it was given.", "The remaining notes are on the crystal's structure and ground state.", "The magnetic order is undecided, since an order that lay near or below parallel spins in rougher runs has no final run on this structure.", "A distortion to a lower symmetry shifts atoms by up to 0.02 Å, which is averaged out in the structure that is given."]}, "run_times": {"this_calculation": ["The learned potential PET-OMat, first guess at the structure, which DFT may not use (28 atoms): 12 s on 4 vCPUs (Intel Xeon).", "The learned potential PET-OMat, screening and relaxations of candidate slabs, 4 runs: from 52 s (at most 96 atoms, 1 face) to 99 s (at most 96 atoms, 7 faces) on 16 vCPUs, summing to 4.8 min.", "r²SCAN relaxation in a fixed cell, with its SCF unconverged, 8 runs (spin-polarised, cell with vacuum): from 22 min (28 atoms, 25 k-points) to 5.8 h (84 atoms, 9 k-points) on 16 vCPUs (AMD EPYC), summing to 31 h.", "r²SCAN relaxation in a fixed cell, unfinished (56 atoms, 15 k-points, spin-polarised, cell with vacuum): 5.0 h on 32 vCPUs (AMD EPYC).", "r²SCAN relaxation in a fixed cell, 3 runs (spin-polarised, cell with vacuum): from 6.7 min (28 atoms, 25 k-points, 7 steps) to 17 min (56 atoms, 15 k-points, 6 steps) on 16 vCPUs (AMD EPYC), summing to 38 min.", "r²SCAN single point, 3 runs (spin-polarised, cell with vacuum): from 6.8 min (28 atoms, 64 k-points) to 33 min (56 atoms, 40 k-points) on 16 vCPUs (AMD EPYC), summing to 58 min.", "r²SCAN single point, with its SCF unconverged, 3 runs (28 atoms, spin-polarised): from 41 min (384 k-points) to 84 min (400 k-points) on 16 vCPUs (AMD EPYC), summing to 3.4 h.", "r²SCAN single point, with its SCF unconverged, 2 runs (56 atoms, 192 k-points, spin-polarised): 2.3 to 4.3 h each on 32 vCPUs (AMD EPYC).", "r²SCAN single point, 3 runs (28 atoms, spin-polarised): from 68 min (384 k-points) to 4.7 h (400 k-points) on 32 vCPUs (Intel Xeon), summing to 7.4 h.", "r²SCAN single point, out of memory (56 atoms, 192 k-points, spin-polarised): 3 s on 32 vCPUs (AMD EPYC).", "r²SCAN relaxation in a fixed cell (28 atoms, 25 k-points, spin-polarised, cell with vacuum, 6 steps): 67 min on 32 vCPUs (AMD EPYC).", "r²SCAN relaxation in a fixed cell, out of memory, 3 runs (84 atoms, 9 k-points, spin-polarised, cell with vacuum): 3 to 4 s each on 32 vCPUs (AMD EPYC), summing to 10 s.", "Together these used 1227 vCPU-hours."]}}